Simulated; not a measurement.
{"formula": "RhPtSb2", "space_group": "P-3m1", "property": "phonon-limited electrical resistivity", "method": {"name": "Harmonic phonons and their coupling to the electrons by linear response in PBEsol, with spin–orbit coupling, and then the Boltzmann equation, whose result our own script scales to the converged plasma energy", "program": "dft", "known_error": "In our tests on 16 heavy metals it gave 0.6 to 1.3 times the measured resistivities, and typically 0.85 times."}, "notes": ["The mesh of phonons stands for a supercell 11 Å wide. The electrons' smearing of 0.4 eV, with which the phonons were calculated, can hide a weak charge-density wave. For the sums over the Fermi surface, the phonons and their coupling were interpolated onto a much denser mesh.", "The resistivity that is given without an axis is the inverse of the conductivity's mean over directions, the mean free path is a mean too, and the plasma energy a root mean square.", "The wire is a square one along the best of three directions at right angles, whose walls scatter every electron diffusely. Wires in other directions may differ: in our two tests on cubic metals, they gave up to 7% more in NiAl, and about twice as much in ReO₃.", "In our tests on 19 superconductors, which were without spin–orbit coupling, λ in PBEsol missed the value inferred from experiment by a factor of 1.4 on average.", "It's in PBEsol since we don't run r²SCAN's linear response with spin–orbit coupling."], "caution": "Some of these results are doubtful; see the notes after them.", "values": {"resistivity_300K_microohm_cm": 22, "resistivity_by_axis_300K_microohm_cm": {"a": 20, "c": 29}, "resistivity_rise_300K_percent_per_K": 0.34, "resistivity_77K_microohm_cm": 4.6, "resistivity_of_8nm_wire_along_best_of_three_axes_300K_microohm_cm": 32, "current_weighted_mean_free_path_300K_nm": 5.4, "drude_lifetime_300K_fs": 6.4, "electronic_thermal_conductivity_by_wiedemann_franz_300K_W_per_m_K": 33, "plasma_energy_eV": 5.9, "plasma_energy_by_axis_eV": {"a": 6.1, "c": 5.5}, "root_mean_square_fermi_speed_1e6_m_per_s": 0.76, "states_of_both_spins_at_fermi_level_per_eV_per_atom": 0.46, "electron_phonon_coupling_lambda": 0.66, "transport_electron_phonon_coupling": 0.66, "phonon_energy_below_which_half_of_the_transport_coupling_lies_meV": 8.1, "phonon_energy_below_which_half_of_the_resistivity_at_77K_lies_meV": 7.6}, "structure": {"cell": {"a": 4.073, "c": 5.548}, "sites": [["Rh", "1a", 0, 0, 0], ["Pt", "1b", 0, 0, 0.5], ["Sb", "2d", "1/3", "2/3", 0.2408]], "relaxed_in": "r²SCAN", "starting_structure": "a guess, made by putting other elements into another crystal's structure, and relaxing or resizing it with learned potentials"}, "ground_state": {"method": "r²SCAN", "program": "dft", "energy_above_hull_meV_per_atom": 2, "magnetic_order": "none"}, "notes_on_the_results": {"notes": ["The values aren't for the structure given, but for the one to which it relaxes again in PBEsol without spin–orbit coupling, where its volume is 1.6% smaller.", "In μΩ cm, the resistivity is 1207 times the transport coupling, λ_tr, over the square of the plasma energy in eV, times 0.98 for how fully 300 K excites the phonons, and times 0.98 for the rest: the current favours the states that scatter least, and the bands change within kT of the Fermi level. The rise with temperature and the value at 77 K are by Ziman's formula, which at 77 K lay 10 to 80% above the full Boltzmann equation in our tests.", "The mean free path isn't scaled to the converged plasma energy, and its convergence with the mesh for the Fermi surface wasn't checked. With an eighth of the points on the mesh for the Fermi surface, the resistivity comes out within 1%, and the wire's differs by under 1%. The full mesh's density of states is within 3% of the converged one. The phonons' own mesh wasn't refined. At q = (0.5, 0, 0) and q = (0.5, 0, 0.5) in the reciprocal axes of the cell that is given, where a distortion would double the primitive cell, the phonons are merely interpolated, so an instability there could be missed."]}, "run_times": {"this_property": ["PBEsol single point (4 atoms, 144 k-points): 3 s on 4 vCPUs (Intel Xeon).", "PBEsol relaxation (4 atoms, 486 k-points, 5 steps): 17 s on 4 vCPUs (Intel Xeon).", "PBEsol relaxation (4 atoms, 3,072 k-points, 5 steps): 13 s on 16 vCPUs (Intel Xeon).", "PBEsol+SOC DFPT electron–phonon coupling with its ground state, Boltzmann resistivity and Eliashberg equations (4 atoms, 486 k-points, 18-point q-mesh, 9,216-point fine k- and q-mesh): 30 min on 60 vCPUs (Intel Xeon).", "Together these used 30 vCPU-hours."]}}